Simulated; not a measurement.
{"formula": "Fe7CoN2", "space_group": "Fm-3m", "property": "plasma frequency and Fermi velocity", "method": {"name": "r²SCAN", "program": "The DFT code and BoltzTraP2 26.3.1", "known_error": "In our tests on 28 metals, its plasma frequencies missed the measured ones by 13% in the median and were mostly too high, most of all in the magnets Fe and FeSn, at 1.7 and 2.6 times the measured."}, "notes": ["BoltzTraP2 interpolated the bands from 72 irreducible k-points. The sums over the Fermi surface are at 300 K, without spin–orbit coupling. The plasma frequency is Drude's, unscreened. All electrons are taken to have one mean free path λ, which isn't calculated. Correlations that make electrons heavier are left out.", "These are the figures of the magnetic order that is given, and can change much with that order.", "The remaining notes are on the crystal's structure and ground state.", "r²SCAN can give a metal moments that are too large, or that the real one lacks, and can choose the wrong order."], "structure": {"cell": {"a": 7.565}, "sites": [["Fe", "4a", 0, 0, 0], ["Fe", "24d", 0, 0.25, 0.25], ["Co", "4b", 0.5, 0.5, 0.5], ["N", "8c", 0.25, 0.25, 0.25]], "relaxed_in": "r²SCAN", "starting_structure": "a calculated one, made by putting other elements into a structure from the Materials Project or the Crystallography Open Database and relaxing it with the learned potential PET-OMat"}, "values": {"plasma_frequency_eV": 3.17, "rms_fermi_velocity_1e5_m_per_s": 2.46, "resistivity_times_mean_free_path_1e-16_ohm_m2": 15.2, "spin_polarisation_of_current_percent": 29}, "ground_state": {"method": "r²SCAN", "program": "dft", "energy_above_hull_meV_per_atom": 74, "magnetic_order": "ferromagnetic"}, "notes_on_the_results": {"notes": ["The mean plasma frequency is 2.55 eV for the majority spin and 1.89 eV for the minority spin, which add in squares. In these sums the two spins have 0.08 and 0.61 states per eV and atom, with root-mean-square velocities of 5.73 and 1.56 × 10⁵ m/s. With one relaxation time, the current's spin polarisation is 29%, in favour of the majority spin."]}, "run_times": {"this_property": ["r²SCAN single point with band energies (10 atoms, 9×9×9 k-mesh, bands at 35 k-points, spin-polarised): 19 s on 4 vCPUs (AMD EPYC).", "r²SCAN single point with band energies, 2 runs (10 atoms, 9×9×9 k-mesh, spin-polarised): 9 s (bands at 72 k-points) and 22 s (bands at 320 k-points) on 16 vCPUs (AMD EPYC).", "BoltzTraP2, band interpolation and Boltzmann transport, 2 runs (10 atoms, 13 bands): 17 s (35 irreducible k-points) and 19 s (72 irreducible k-points) on 4 vCPUs (AMD EPYC).", "Together these used 12 vCPU-minutes."]}}